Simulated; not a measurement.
{"formula": "GeTa(PO4)3", "space_group": "R3c", "property": "spin–orbit splittings at the band edges", "method": {"name": "r²SCAN with spin–orbit coupling", "program": "dft", "known_error": "In our tests on 11 semiconductors with no atom heavier than tellurium, r²SCAN's split-off energies were typically 5% under the measured ones (in Carrier and Wei, arXiv:cond-mat/0403409), while its gaps are usually too narrow, and its spin splittings have had only one test against measurement (Sakano et al., arXiv:1205.3005)."}, "notes": ["The bands, and so the gap, were made self-consistent with spin–orbit coupling, with no atom moved.", "The remaining notes are on the crystal's structure and ground state.", "In a wide-gap oxide of Ti, V, Nb, Ta, Mo or W, the gap in r²SCAN is typically 0 to 15% below the measured edge of absorption, by our tests.", "With spin–orbit coupling a gap in r²SCAN is usually too narrow, so it needn't be nearer the real one than the gap without."], "caution": "Some of these results are doubtful; see the notes after them.", "values": {"r²SCAN_gap_without_the_coupling_eV": 4.43, "r²SCAN_gap_with_the_coupling_eV": 4.32, "valence_top_at": "Γ", "conduction_bottom_at": "Γ", "valence_spin_splitting_meV": 0, "valence_spin_splitting_coefficient_α_eV_Å": "under 0.05", "conduction_spin_splitting_meV": 0, "conduction_spin_splitting_coefficient_α_eV_Å": "under 0.05"}, "structure": {"cell": {"a": 8.468, "c": 21.716}, "sites": [["Ge", "6a", 0, 0, -0.0006], ["Ta", "6a", 0, 0, 0.2163], ["P", "18b", 0.0222, 0.2925, 0.104], ["O", "18b", 0.0166, 0.2038, 0.7625], ["O", "18b", 0.0516, 0.2049, 0.0472], ["O", "18b", 0.1608, 0.4727, 0.8279], ["O", "18b", 0.1923, 0.4747, 0.1133]], "relaxed_in": "r²SCAN", "starting_structure": "a calculated one from the Materials Project"}, "ground_state": {"method": "r²SCAN", "program": "dft", "energy_above_hull_meV_per_atom": 0, "magnetic_order": "none"}, "notes_on_the_results": {"notes": ["Without the coupling, the conduction edge at Γ has three levels within 84 meV. With it, the second pair of levels there lies 69 meV higher than the first, and the third 270 meV higher. The closest fit to one threefold level has a split-off energy of 227 meV, with the reverse of the coupling's sign in p orbitals. That doesn't count as a value, since without the coupling another level lies only 137 meV beyond them, and may be among those pairs.", "Without the coupling, the valence edge isn't a threefold level that lies clear of the other bands, so it gets no split-off energy.", "Spins at the valence edge: the band's two branches lie within 1 meV of each other. Near Γ they have no splitting that is linear in k, or one with a coefficient under 0.05 eV Å. The fit gives about 0.012, which is too small to be resolved here.", "Spins at the conduction edge: the band's two branches lie within 1 meV of each other. Near Γ they have no splitting that is linear in k, or one with a coefficient under 0.05 eV Å."]}, "run_times": {"this_property": ["r²SCAN+SOC single point with band energies (34 atoms, 3×3×3 k-mesh, with a search for the band edges over many further k-points): 70 s on 16 vCPUs (AMD EPYC)."]}}